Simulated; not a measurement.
{"formula": "Sc2O2S", "space_group": "P-3m1", "property": "infrared spectrum", "method": {"name": "r²SCAN, from the harmonic vibrations at Γ and the Born charges", "program": "dft", "known_error": "In our tests of r²SCAN on 200 measured infrared and Raman lines of 41 crystals, half of the frequencies were within 1.6% and nine in ten within 7%, soft ones worst, but no intensity was compared with a measurement."}, "notes": ["By symmetry, the optical modes are 2A1g + 2Eg, seen in Raman spectra alone; and 2A2u + 2Eu, seen in infrared spectra alone.", "Only a few kinds of bond are examined in naming a mode's motion, so it may also stretch others.", "The lines are at their harmonic, transverse frequencies. Stability away from Γ wasn't calculated. Intensities are areas, averaged over directions and for a mole of the formula as it's written. A relative one has the largest as 100, and is null where symmetry forbids the line. Brackets give the direction of the field that is absorbed. Only the main shares of the kinetic energy are given.", "The remaining notes are on the crystal's structure and ground state.", "The gap in r²SCAN is typically 20 to 30% too narrow, by our tests."], "structure": {"cell": {"a": 3.531, "c": 6.257}, "sites": [["Sc", "2d", "1/3", "2/3", 0.2866], ["O", "2d", "1/3", "2/3", 0.6294], ["S", "1a", 0, 0, 0]], "relaxed_in": "r²SCAN", "starting_structure": "a calculated one from the Alexandria database"}, "values": {"infrared_active_lines": 4, "strongest_line_cm-1": 409, "its_intensity_km_per_mol": 2774, "total_intensity_km_per_mol": 5230, "highest_polar_longitudinal_frequency_cm-1": 627, "lines": [{"frequency_cm-1": 197, "symmetry": "Eg", "relative_intensity": null, "raman_active": true, "kinetic_energy": "Sc 94%"}, {"frequency_cm-1": 211, "symmetry": "Eu (⊥ c)", "relative_intensity": 22, "raman_active": false, "kinetic_energy": "S 79%, Sc 19%"}, {"frequency_cm-1": 273, "symmetry": "A2u (∥ c)", "relative_intensity": 40, "raman_active": false, "kinetic_energy": "S 59%, Sc 35%"}, {"frequency_cm-1": 346, "symmetry": "A1g", "relative_intensity": null, "raman_active": true, "kinetic_energy": "Sc 91%"}, {"frequency_cm-1": 409, "symmetry": "Eu (⊥ c)", "relative_intensity": 100, "raman_active": false, "kinetic_energy": "O 77%, Sc 22%", "motion": "stretches Sc–O"}, {"frequency_cm-1": 470, "symmetry": "A2u (∥ c)", "relative_intensity": 26, "raman_active": false, "kinetic_energy": "O 74%, S 20%", "motion": "stretches Sc–O"}, {"frequency_cm-1": 481, "symmetry": "Eg", "relative_intensity": null, "raman_active": true, "kinetic_energy": "O 94%", "motion": "stretches Sc–O"}, {"frequency_cm-1": 521, "symmetry": "A1g", "relative_intensity": null, "raman_active": true, "kinetic_energy": "O 91%"}]}, "ground_state": {"method": "r²SCAN", "program": "dft", "energy_above_hull_meV_per_atom": 7, "magnetic_order": "none"}, "notes_on_the_results": {"notes": ["The Born charges, as means over directions and each element's atoms, are 3.91 for Sc, −2.74 for O and −2.34 for S.", "The remaining notes are on the crystal's structure and ground state.", "The crystal lies 7 meV per atom above another structure of this formula, a measured one (COD 1537470) in space group P6_3/mmc."]}, "run_times": {"this_property": ["r²SCAN DFPT Γ-point phonons, permittivity and Born charges with their ground state (5 atoms, 196 k-points, further k-points of its own for the field's response): 22 s on 4 vCPUs (Intel Xeon)."]}}